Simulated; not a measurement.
{"formula": "TlInSiS4", "space_group": "Pnma", "property": "electric field gradients and quadrupole couplings", "method": {"name": "r²SCAN+rVV10", "program": "dft", "known_error": "In our tests on 74 crystals, 83 quadrupole couplings of various elements lay typically 10% from the measured ones, and within 25% four times in five, though small ones can be far off."}, "notes": ["The gradients are for atoms at rest. Vzz is the tensor's principal value of largest size. A coupling is the size of eQVzz/h, for the isotope's tabulated quadrupole moment Q (Stone, IAEA, INDC(NDS)-0833, 2021). A site's number counts its element's sites in the structure's order.", "Spin–orbit coupling is left out, which can move the gradients at and beside Tl and In. In our tests it moved some heavy elements' by next to nothing, and Bi's in Bi₂Se₃ by over half.", "We haven't compared a gradient at Tl1 and Tl2 with measurement, so the known error doesn't cover it.", "The remaining notes are on the crystal's structure and ground state.", "The gap in r²SCAN+rVV10 is typically 20 to 30% too narrow, by our tests.", "With spin–orbit coupling a gap in r²SCAN+rVV10 is usually too narrow, so it needn't be nearer the real one than the gap without."], "caution": "Some of these results are doubtful; see the notes after them.", "values": {"sites": {"Tl1": {"Vzz_1e21_V_per_m2": -11.2, "asymmetry": 0.44}, "Tl2": {"Vzz_1e21_V_per_m2": -9.41, "asymmetry": 0.18}, "In": {"Vzz_1e21_V_per_m2": 6.74, "asymmetry": 0.32, "Vzz_axis": "at 89° to its shortest bond (to S)", "isotope": "115In", "quadrupole_coupling_size_MHz": 126, "highest_NQR_line_MHz": 20.8}, "Si1": {"Vzz_1e21_V_per_m2": 1.45, "asymmetry": 0.7}, "Si2": {"Vzz_1e21_V_per_m2": 1.44, "asymmetry": 0.83}, "S1": {"Vzz_1e21_V_per_m2": -11.7, "asymmetry": 0.07, "isotope": "33S", "quadrupole_coupling_size_MHz": 19.6, "highest_NQR_line_MHz": 9.8}, "S2": {"Vzz_1e21_V_per_m2": -8.42, "asymmetry": 0.45, "isotope": "33S", "quadrupole_coupling_size_MHz": 14.1, "highest_NQR_line_MHz": 7.3}, "S3": {"Vzz_1e21_V_per_m2": -12.4, "asymmetry": 0.62, "isotope": "33S", "quadrupole_coupling_size_MHz": 20.8, "highest_NQR_line_MHz": 11.0}, "S4": {"Vzz_1e21_V_per_m2": -11.2, "asymmetry": 0.62, "isotope": "33S", "quadrupole_coupling_size_MHz": 18.8, "highest_NQR_line_MHz": 9.97}, "S5": {"Vzz_1e21_V_per_m2": -10.7, "asymmetry": 0.64, "isotope": "33S", "quadrupole_coupling_size_MHz": 18.0, "highest_NQR_line_MHz": 9.57}, "S6": {"Vzz_1e21_V_per_m2": -9.73, "asymmetry": 0.77, "isotope": "33S", "quadrupole_coupling_size_MHz": 16.3, "highest_NQR_line_MHz": 8.94}}}, "structure": {"cell": {"a": 16.643, "b": 7.493, "c": 11.863}, "sites": [["Tl", "4c", 0.0629, 0.25, 0.1367], ["Tl", "4c", 0.1688, 0.25, 0.4666], ["In", "8d", 0.1522, 0.4924, 0.7781], ["Si", "4c", 0.3319, 0.25, 0.7088], ["Si", "4c", 0.4834, 0.25, 0.8178], ["S", "4c", 0.1578, 0.25, 0.9124], ["S", "4c", 0.3561, 0.25, 0.3994], ["S", "4c", 0.3633, 0.25, 0.8858], ["S", "4c", 0.452, 0.25, 0.6407], ["S", "8d", 0.0427, 0.0121, 0.635], ["S", "8d", 0.2262, -0.0141, 0.1533]], "relaxed_in": "r²SCAN+rVV10", "starting_structure": "a measured one from the Crystallography Open Database"}, "ground_state": {"method": "r²SCAN+rVV10", "program": "dft", "energy_above_hull_meV_per_atom": 22, "magnetic_order": "none"}, "notes_on_the_results": {"notes": ["By Löwdin's projections, In's p orbital along the axis of Vzz holds 0.51 electrons, and the two across it 0.53 each on average. These counts move charge from anions to cations, so they compare only between sites with like neighbours, and to about 0.03 electron. In our tests an imbalance of under 0.2 electron followed the gradient poorly.", "Where the asymmetry is near 1, Vzz's sign and axis say little.", "The remaining notes are on the crystal's structure and ground state.", "The ground state's band edges weren't searched for again with spin–orbit coupling, so its gap with that may be too wide."]}, "run_times": {"this_property": ["r²SCAN+rVV10 single point with electric field gradients (56 atoms, 36 k-points): 39 s on 16 vCPUs (AMD EPYC).", "r²SCAN+rVV10 single point (56 atoms, 36 k-points): 70 s on 16 vCPUs (AMD EPYC).", "Together these used 29 vCPU-minutes."]}}